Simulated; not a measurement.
{"property": "capture of carriers at a defect's level", "host": "4H-SiC", "formula": "SiC", "space_group": "P6_3mc", "defect": "Sc on a site of Si next to an interstitial F", "symbol": "Sc_Si–F_i", "level": "(+1/0)", "lies_on": "the quasi-cubic site of Si", "series": ["Capture at the levels of Sc_Si–F_i in 4H-SiC", "Capture at the (+1/0) level of Sc_Si in 4H-SiC, alone and with a neighbouring defect", "Capture at the (+1/0) level of F_i in 4H-SiC, alone and with a neighbouring defect"], "method": "Every value is calculated by DFT, and not measured, in our plane-wave PAW DFT code. Each is under its method's name: the screened hybrid HSE06; DD-r²SCAN, which is r²SCAN with a share of 1/ε∞ = 0.151 of unscreened exact exchange; the middle-range hybrid HISS; or plain r²SCAN, whose gap is too narrow. The cell has 160 sites, on r²SCAN's lattice, with a shifted 2×2×2 k-mesh and smooth cutoffs centred on 510 eV (HSE06 and HISS) and 570 eV (DD-r²SCAN and r²SCAN). Each charge's start came from a search of many sites, shapes and spins in r²SCAN and HSE06, on an earlier build. HSE06 relaxed those starts. To find two states that a downhill path joins, one charge's structure is then given the other charge and relaxed. Each method relaxed both states at those spins, and followed each along the line through the minima, with closed shells kept unpolarised. Lower electronic states were searched for at both minima's structures, and not at the other points. The points take a looser SCF tolerance than the default, which moved a test's energy by under 0.2 meV. Where the carrier leaves its orbital on the defect, the difference of the two curves is extended as a straight line. Levels have Kumagai and Oba's correction (Phys. Rev. B 89, 195205), and count from that method's own band edges. The ions beyond the cell are added, as a second vibration that a point charge displaces, to the relaxation energies, Huang–Rhys factors, light, barriers and cross-sections. Cross-sections follow Alkauskas, Yan and Van de Walle (Phys. Rev. B 90, 075202), on each method's anharmonic curves. All take HSE06's electron–phonon coupling with the bands within 26 meV of the edge, uncorrected for the cell's charge, and a point charge's Sommerfeld factor at HSE06's harmonic mean mass. That analysis is by our own code. There is no spin–orbit coupling, dispersion term, vibrational entropy or narrowing of the gap by vibrations.", "lab_check": {"result": "This kind missed most of the marks that were set before it was compared with measurements. Only its levels passed. The figures are HSE06's, mostly for Si, Ge and GaN, and no gate oxide or silicon nitride was checked.", "levels": "Passed in HSE06 and DD-r²SCAN, and missed in the other two. 55 of 57 were found, and missed by 0.13 eV on average (10% of the gap), and by up to 0.67. DD-r²SCAN's missed by 0.13, HISS's by 0.18 and r²SCAN's by 0.28. Differences within a host missed by 0.14 eV, which is 90% of their mean size, though those over 0.2 eV had the right sign in 93% of pairs. The only three in oxides (Ga₂O₃ and ZnO) were all about 0.4 eV too shallow (34 to 71% of their depth). HSE06's gaps of GaN and AlN are 8% too narrow, and the other hybrids' 5 to 16% too wide. Oxides' gaps may be further off.", "relaxation_energies": "Missed. 20 were too large by 0.17 eV on average (53% of the measured mean), as an offset and not a factor, and the other hybrids' were larger still. In GaN about 0.07 eV of that comes from how the measured ones are defined. Changes within a host were good to 28%, and those over 0.1 eV had the right sign in 96% of pairs. Ten phonon energies were 37% too low, largely as they leave out the ions beyond the cell.", "light": "Missed. All 16 energies were too low, by 0.45 eV on average (17%; DD-r²SCAN's missed by 12% and HISS's by 11%) and by up to 1.3 in ZnO, though changes over 0.2 eV within a host all had the right sign. Ten widths in GaN were within 11% on average, but their order was unreliable.", "cross_sections": "Missed badly. 30 of 44 got a value. The 16 that release under three times their relaxation energy were off by a median factor of 10, and by up to 10⁵. The other 14 were off by a median factor of about 6,000, and by up to 10¹⁰ or more, nearly all too low, as were all 7 at attractive centres.", "barriers": "Missed. The cross-sections' own had a value for only 11, which missed by 0.02 eV on average, or as much as their size. Of the 16 classical barriers on the curves, 8 were under 0.1 eV, and the rest were 0.12 to 2.3 eV. So a high barrier or a small cross-section here doesn't show that the real capture is slow."}, "known_error": "A random sample, of 69 levels of 25 defects, was repeated in HSE06 in a cell about twice as large, at one k-point. In gaps over 2 eV the levels moved by 0.3% of the gap on average, the relaxation energies by 1.5% of their mean and the barriers by 5% of theirs. In narrower gaps those were 1.3%, 7% and 27%, the last mostly in a few cases. Cross-sections typically moved under twofold, but at worst by over 10⁵ (in Ge). By the later, fuller set of those repeats, about one in nine distances between the minima, and one in seven Huang–Rhys factors, moved by 10% or more. Searching 26 crossings in all coordinates changed their barriers by about 20% of their mean, and lowered 5 by over 0.1 eV. In a small cell, VASP's HSE06 repeated 172 sums of the two relaxation energies to 0.3% of their mean in the wider gaps, and to 0.5% in the narrower. In one more it ended in another electronic state, and was 55% higher. A barrier that rests on an extended curve is rough. Searching 61 defects again, with three times the random moves, found a lower state at 7 of their 183 stable charges (4%).", "definitions": "Q is the mass-weighted distance along the straight line from the higher charge's minimum (x = 0) to the lower's (x = 1). A charge's relaxation energy is its energy at the other's structure above its own minimum. Its phonon energy is from the cell's curvature along Q about that minimum, and its Huang–Rhys factor counts the phonons in its relaxation. A barrier on the curves is the least classical energy at which the two states meet, with the carrier at its band's edge. Tunnelling or a crossing off the line can make a real activation energy far lower, and a repulsive centre's field adds to it. Marcus's is (released − λ)²/4λ, for the mean relaxation energy λ, where the two are within twofold. A capture is inverted if it releases more than the final charge's relaxation energy. Light's energies are vertical ones, between the level and that band's edge. They're given where they lie in the gap and both charges keep the carrier on the defect, and don't show that it glows. A width is at half height, for a Gaussian. It takes one vibration along the line for all those in the cell, and so is narrower than they would give wherever soft and stiff ones both take part. A cross-section is for direct capture by many phonons alone, into one final structure, and is the coefficient over √(3kT/m), with the density-of-states mass. It leaves out capture through excited or hydrogen-like states, other vibrations, Auger capture and light, so a real one can be far larger. The carrier is taken to be in its band, though many oxides trap holes by themselves. A host's atom between the sites, with an empty site beside it, has sometimes just swung aside by about 1 Å, with its bonds whole. A small v is a vacancy.", "notes_with_values_in_HSE06_unless_they_name_another_method": ["Some of these results are doubtful; see the notes after them."], "band_gap_eV": {"HSE06": 3.14, "DD-r²SCAN": 3.5, "HISS": 3.68, "r²SCAN": 2.61}, "level_above_valence_band_eV": {"HSE06": 0.43, "DD-r²SCAN": 0.61, "HISS": 0.68, "r²SCAN": 0.18}, "distance_between_the_minima_u½Å": {"HSE06": 2.68, "DD-r²SCAN": 2.67, "HISS": 2.34, "r²SCAN": 2.92}, "longest_move_of_an_atom_Å": {"HSE06": 0.54, "DD-r²SCAN": 0.54, "HISS": 0.46, "r²SCAN": 0.6}, "part_of_each_relaxation_energy_from_ions_beyond_the_cell_eV": 0.09, "states": [{"charge": 1, "net_spin_μB": 1, "structure_in_HSE06": "One F lies between the sites, with 1 C at 1.44 Å and 1 Sc at 1.88 Å. One Sc lies 0.89 Å from a 4-fold site of Si, with 1 F at 1.88 Å, 4 C at 2.06 to 2.21 Å and 3 Si at 2.60 to 2.61 Å. Those two atoms are 1.88 Å apart.", "relaxation_energy_eV": {"HSE06": 0.42, "DD-r²SCAN": 0.45, "HISS": 0.6, "r²SCAN": 0.3}, "phonon_energy_meV": {"HSE06": 28, "DD-r²SCAN": 29, "HISS": 32, "r²SCAN": 25}, "Huang_Rhys_factor": {"HSE06": 12.0, "DD-r²SCAN": 13.0, "HISS": 17.0, "r²SCAN": 9.1}}, {"charge": 0, "net_spin_μB": 0, "structure_in_HSE06": "One F lies 0.95 Å from a 4-fold site of C, with 1 C at 1.41 Å and 1 Sc at 1.87 Å. One Sc lies 0.91 Å from a 4-fold site of Si, with 1 F at 1.87 Å, 4 C at 2.08 to 2.20 Å and 3 Si at 2.58 to 2.59 Å. Those two atoms are 1.87 Å apart.", "relaxation_energy_eV": {"HSE06": 0.47, "DD-r²SCAN": 0.49, "HISS": 0.56, "r²SCAN": 0.4}, "phonon_energy_meV": {"HSE06": 23, "DD-r²SCAN": 24, "HISS": 28, "r²SCAN": 21}, "Huang_Rhys_factor": {"HSE06": 17.0, "DD-r²SCAN": 18.0, "HISS": 18.0, "r²SCAN": 16.0}}], "electron_capture": {"reaction": "Sc_Si–F_i(+1) + e⁻ → Sc_Si–F_i(0)", "centre": "attractive", "energy_released_eV": {"HSE06": 2.71, "DD-r²SCAN": 2.89, "HISS": 3.0, "r²SCAN": 2.43}, "barrier_on_the_curves_eV": {"HSE06": "over 2.5", "DD-r²SCAN": "over 2.5", "HISS": "over 2.5", "r²SCAN": "over 2.5"}, "Marcus's_barrier_eV": {"HSE06": "over 2.5", "DD-r²SCAN": "over 2.5", "HISS": "over 2.5", "r²SCAN": "over 2.5"}, "emitted_light_eV": {"HSE06": 2.24, "DD-r²SCAN": 2.4, "HISS": 2.44, "r²SCAN": 2.03}, "its_width_at_0_K_eV": {"HSE06": 0.31, "DD-r²SCAN": 0.32, "HISS": 0.35, "r²SCAN": 0.29}, "absorbed_light_that_frees_the_carrier_eV": {"HSE06": 3.13, "DD-r²SCAN": 3.34, "HISS": 3.6}, "doubts_on_the_cross_section": "In HSE06 the capture releases over three times its relaxation energy, where one vibration gives far too little, and other routes usually take over. An attractive centre often captures much faster through its hydrogen-like states.", "direct_multiphonon_cross_section_at_300_K_cm²": {"HSE06": "under 1e-24", "DD-r²SCAN": "under 1e-24", "HISS": "under 1e-24", "r²SCAN": "under 1e-24"}, "in_HSE06": {"coupling_eV_per_u½Å": 0.039, "coupling_taken_at": "Sc_Si–F_i(+1)", "Sommerfeld_factor_at_300_K": 9.5}}, "hole_capture": {"reaction": "Sc_Si–F_i(0) + h⁺ → Sc_Si–F_i(+1)", "centre": "neutral", "energy_released_eV": {"HSE06": 0.43, "DD-r²SCAN": 0.61, "HISS": 0.68, "r²SCAN": 0.18}, "barrier_rests_on_an_extended_curve_in": "HSE06, DD-r²SCAN and HISS", "barrier_on_the_curves_eV": {"HSE06": 0.0, "DD-r²SCAN": 0.0, "HISS": 0.0, "r²SCAN": 0.03}, "Marcus's_barrier_eV": {"HSE06": 0.0, "DD-r²SCAN": 0.01, "HISS": 0.0, "r²SCAN": 0.02}, "emitted_light_eV": {"DD-r²SCAN": 0.16, "HISS": 0.08}, "absorbed_light_that_frees_the_carrier_eV": {"HSE06": 0.9, "DD-r²SCAN": 1.11, "HISS": 1.24, "r²SCAN": 0.58}, "direct_multiphonon_cross_section_at_300_K_cm²": {"HSE06": 1.2e-15, "DD-r²SCAN": 1.1e-15, "HISS": 7.8e-16, "r²SCAN": 1.3e-15}, "its_range_among_the_hybrids_in_decades": 0.2, "in_HSE06": {"coupling_eV_per_u½Å": 0.0062, "coupling_taken_at": "Sc_Si–F_i(+1)", "Sommerfeld_factor_at_300_K": 1.0, "coefficient_at_300_K_cm³_per_s": 1.1e-08, "cross_section_cm²": {"150 K": 2e-15, "450 K": 8.5e-16}, "its_activation_energy_near_300_K_eV": -0.02}}, "agreement_between_methods": {"the_level_lies": {"in the gap's lower half": "HSE06, DD-r²SCAN, HISS and r²SCAN"}, "the_lower_barrier_on_the_curves_is": {"the hole's": "HSE06, DD-r²SCAN, HISS and r²SCAN"}, "the_electron's_capture_is": {"inverted": "HSE06, DD-r²SCAN, HISS and r²SCAN"}, "the_hole's_capture_is": {"inverted": "HSE06, DD-r²SCAN and HISS", "not inverted": "r²SCAN"}, "range_of_λ_among_the_hybrids_as_percent_of_its_mean": 27}, "atoms_in_HSE06": {"orbital_that_takes_the_carrier": "By Löwdin's projections at x = 0.4 and one k-point, which can make like atoms differ, it has 49% on C4 (mostly p), 12% on Sc1 (mostly d) and 5% on C6 (mostly p), and 6% on the half of the atoms that is furthest from the defect.", "bonds_and_near_distances_that_change_most_Å_from_+1_to_0": ["C4–Sc1 2.172 → 2.080", "Si3–C4 1.886 → 1.835", "Si6–C4 1.864 → 1.819", "Si3–C5 1.964 → 2.009", "C4–Si5 1.864 → 1.823", "C3–Sc1 2.061 → 2.098"], "columns": "atom | place at x = 0, in Å from the defect's middle | move to x = 1, in Å | moments at x = 0 and 1, in μB | Bader charges likewise", "nearest_atoms": ["Sc1 | -0.01 0.21 -0.92 | 0.00 0.03 -0.01 | 0.11 0.00 | 1.77 1.77", "F1 | 0.01 -0.21 0.92 | 0.16 0.52 0.01 | 0.02 0.00 | -0.73 -0.74", "C1 | -0.01 0.21 2.29 | 0.01 0.03 0.03 | 0.00 0.00 | -1.56 -1.54", "C2 | -1.77 1.27 -0.77 | -0.04 -0.01 -0.02 | 0.02 0.00 | -2.70 -2.74", "C3 | 1.75 1.28 -0.77 | 0.06 0.01 -0.05 | 0.02 0.00 | -2.70 -2.74", "C4 | -0.01 -1.96 -0.84 | -0.01 0.13 0.04 | 0.47 0.00 | -2.29 -2.74", "C5 | -0.01 0.24 -3.12 | 0.00 0.00 -0.01 | 0.01 0.00 | -2.72 -2.71", "Si1 | 1.61 -0.68 2.65 | -0.01 -0.01 -0.01 | 0.00 0.00 | 2.87 2.87", "Si2 | -1.63 -0.68 2.64 | 0.02 0.00 -0.05 | 0.00 0.00 | 2.87 2.86", "Si3 | -0.01 -1.68 -2.70 | 0.00 -0.02 0.08 | 0.04 0.00 | 2.83 2.82", "Si4 | -0.01 2.08 2.54 | 0.00 0.02 0.09 | 0.00 0.00 | 2.86 2.87", "Si5 | 1.58 -2.46 -0.01 | -0.05 0.01 -0.04 | 0.03 0.00 | 2.87 2.88", "Si6 | -1.60 -2.48 -0.02 | 0.05 0.02 -0.04 | 0.03 0.00 | 2.87 2.88", "C6 | 1.54 -4.22 -0.65 | 0.01 -0.01 0.01 | 0.05 0.00 | -2.81 -2.86"]}, "curves_in_HSE06": {"columns": "x | Q in u½Å | the cell's energy in eV above its own minimum, of Sc_Si–F_i(+1) | of Sc_Si–F_i(0). Brackets mark a point that the curve leaves out, as one charge's electrons are changing their state there or before it, and a dash one that wasn't obtained.", "points": ["-1.48 | -3.97 | 2.607 | 4.027", "-1.14 | -3.06 | 1.422 | 2.667", "-0.81 | -2.17 | 0.639 | 1.660", "-0.50 | -1.34 | 0.213 | 0.999", "0.00 | 0.00 | 0.000 | 0.381", "0.20 | 0.54 | 0.024 | 0.240", "0.40 | 1.07 | 0.085 | 0.137", "0.60 | 1.61 | 0.172 | 0.063", "0.80 | 2.14 | 0.273 | 0.017", "1.00 | 2.68 | (0.328) | 0.000", "1.55 | 4.16 | (0.490) | 0.184", "1.96 | 5.24 | (0.950) | 0.668", "2.31 | 6.17 | (1.695) | 1.436", "2.66 | 7.12 | (2.853) | 2.620"]}, "host_crystal": {"primitive_cell_Å": ["3.0779 0.0000 0.0000", "-1.5390 2.6655 0.0000", "0.0000 0.0000 10.0772"], "supercell_matrix": [[0, 4, 0], [2, -1, -1], [-5, -2, 0]], "nearest_image_Å": 12.3, "means_over_directions_in_r²SCAN": {"optical_permittivity": 6.64, "static_permittivity": 10.0, "mean_longitudinal_optical_phonon_meV": 121}, "masses_of_one_band_and_valley_in_HSE06": {"electron": {"density_of_states": 0.35, "harmonic_mean": 0.34}, "hole": {"density_of_states": 1.6, "harmonic_mean": 0.68}}}, "notes_on_the_results": {"notes_with_values_in_HSE06_unless_they_name_another_method": ["In HSE06 and DD-r²SCAN the carrier changes its orbital on the defect between the minima. The curves keep to one orbital, so barriers beyond that change are less sure.", "In r²SCAN an atom moves by over 0.6 Å, so one straight vibration describes the change only roughly."]}, "run_times": ["HSE06 relaxation and search for lower electronic states in our DFT code, 3 runs (161 atoms): 29 to 36 s each on one H100.", "HSE06 in our DFT code: both charges' relaxations, the points of both curves, and the searches for lower electronic states (161 atoms): 252 s on one H100.", "HSE06 relaxation of the perfect supercell, and band edges in the primitive cell, in our DFT code (160 atoms): 17 s on one H200.", "HSE06 electron–phonon couplings with the band edges in our DFT code (161 atoms): 151 s on one H100.", "DD-r²SCAN in our DFT code: both charges' relaxations, the points of both curves, and the searches for lower electronic states (161 atoms): 345 s on one H100.", "DD-r²SCAN relaxation of the perfect supercell, and band edges in the primitive cell, in our DFT code (160 atoms): 17 s on one H200.", "HISS in our DFT code: both charges' relaxations, the points of both curves, and the searches for lower electronic states (161 atoms): 260 s on one H100.", "HISS relaxation of the perfect supercell, and band edges in the primitive cell, in our DFT code (160 atoms): 24 s on one H200.", "r²SCAN in our DFT code: both charges' relaxations, the points of both curves, and the searches for lower electronic states (161 atoms): 1,708 s on 32 vCPUs (AMD EPYC 9755).", "r²SCAN relaxation of the perfect supercell, and band edges in the primitive cell, in our DFT code (160 atoms): 28 s on 32 vCPUs (AMD EPYC)."]}